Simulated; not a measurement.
{"formula": "MgHgSe2", "space_group": "Cm", "property": "lattice thermal conductivity", "of": {"temperature_K": 600}, "method": {"name": "the phonons' Boltzmann equation with three-phonon, four-phonon and isotope scattering, and wave-like tunnelling between branches, on forces from r²SCAN+rVV10", "program": "The DFT code, phono3py 4.13 and FourPhonon 1.3, with our own scripts for the force constants", "known_error": "In our tests near 300 K, some in PBEsol, crystals that were too anharmonic for this method or had imaginary modes came out at 0.3 to 4 times the measured value."}, "notes": ["Mg and Hg are ordered here on sites with like surroundings, over which a real sample may mix them at random. The conductivity is the ordered model's. Scattering by disorder is left out, so the disordered alloy's may be several times lower, above all where it mixes unlike masses.", "An element's sites are numbered in the order in which the structure lists them.", "Wavevectors q are in the reciprocal axes of the conventional cell.", "The values leave out spin–orbit coupling.", "The remaining notes are on the crystal's structure and ground state.", "Without spin–orbit coupling, a narrow gap in r²SCAN+rVV10 of a compound of Sb, Te, Hg or Tl can be too wide as well as too narrow."], "caution": "Some of these results are doubtful; see the notes after them.", "structure": {"cell": {"a": 14.17, "b": 4.289, "c": 7.339, "beta": 100.29}, "sites": [["Mg", "2a", 0, 0, 0], ["Mg", "2a", 0.2525, 0, 0.7483], ["Hg", "2a", 0.5027, 0, 0.5032], ["Hg", "2a", 0.75, 0, 0.2372], ["Se", "2a", 0.0693, 0, 0.7], ["Se", "2a", 0.3118, 0, 0.4379], ["Se", "2a", 0.5585, 0, 0.1754], ["Se", "2a", 0.8164, 0, 0.9197]], "relaxed_in": "r²SCAN+rVV10", "starting_structure": "a calculated one from the Alexandria database"}, "values": {"conductivity_W_per_m_K": null}, "ground_state": {"method": "r²SCAN+rVV10", "program": "dft", "energy_above_hull_meV_per_atom": 35, "magnetic_order": "none"}, "notes_on_the_results": {"notes": ["The conductivity isn't settled, since in displacements as large as thermal motion's at 600 K the cubic forces are 35.8% of the harmonic ones, and we trust force constants of the lattice at rest only up to 30%. The fitted force constants give no imaginary phonon.", "Its phonons' widths are on average 16.0% of their frequencies, counting none as over 100%, where we trust this perturbation theory only up to 8%. Without four-phonon scattering, whose calculated rates are unsure once they are so high, the mean width would be 7.9%. The solution itself came to 0.42 W/(m K), as a mean over directions. That and the figures below may be far off, and count as no values. In our tests, crystals that were too anharmonic mostly came out at 0.4 to 0.9 times their measured conductivities, but CuI at 4 times. The force constants were fitted to the forces in 178 randomly displaced supercells, with Born charges found by perturbation theory with r²SCAN.", "By direction, the solution came to 0.35 W/(m K) along a, 0.58 along b and 0.33 along c.", "The heat capacity is 1.49 MJ/(m³ K). In displacements as large as classical thermal motion's, the cubic forces are 36% of the harmonic ones. The strongest bonds set that figure, which says little of a loosely held atom. Over all the modes, most of which carry little heat, the phonons' widths are on average 16.0% of their frequencies, and would be 7.9% without four-phonon scattering. Four-phonon collisions make 48% of the scattering of those that carry the heat.", "Half of the heat is carried by phonons below 41 cm⁻¹, and nine tenths below 96, in a spectrum that reaches 313 and whose widest gap runs from 179 to 267. Half is carried by free paths of over 2.6 nm, in modes that hold 1.5% of the heat capacity. Half is carried by phonons that are faster than 1.6 km/s, and half by those that live longer than 1.4 ps. These medians follow whichever modes still carry the heat, so more scattering can raise them.", "By frequency, in steps of 20 cm⁻¹ from zero, the shares of the heat are 38, 12, 9, 21, 12 and 4%, with 4% above 120. By branch, counted from the lowest at each wavevector, the first 6 carry 20, 18, 4, 5, 4 and 3%, and the other 18 together 46%.", "These are the 8 modes with the largest shares of the heat on this mesh of 1,350 wavevectors, each with its number of equivalent wavevectors, its frequency, speed and lifetime, and their joint share: branch 2 at q = (0, 1/15, 0), ×2, 10 cm⁻¹, 2.1 km/s, 34 ps, 3.4%; branch 1 at q = (1/5, 0, 0), ×2, 6 cm⁻¹, 1.4 km/s, 72 ps, 2.5%; branch 2 at q = (1/5, 0, 0), ×2, 7 cm⁻¹, 1.5 km/s, 56 ps, 2.4%; branch 1 at q = (0, 0, 1/9), ×2, 8 cm⁻¹, 1.6 km/s, 43 ps, 2.4%; branch 2 at q = (0, 1/15, 1/9), ×4, 12 cm⁻¹, 2.2 km/s, 12 ps, 2.0%; branch 2 at q = (1/5, 0, −1/9), ×2, 11 cm⁻¹, 2.5 km/s, 16 ps, 1.9%; branch 2 at q = (0, 0, 1/9), ×2, 9 cm⁻¹, 1.6 km/s, 33 ps, 1.8%; branch 1 at q = (1/5, 1/15, 0), ×4, 8 cm⁻¹, 1.6 km/s, 20 ps, 1.8%. The modes nearest Γ also stand for the longer waves that the mesh misses, so their shares, and those of the lowest frequencies, depend on the mesh. The four-phonon rates are sampled at random, so the lifetime and share of a mode that is scattered mostly that way can be far off.", "It would be 85% higher without four-phonon scattering, the same with one isotope of each element, and the same by relaxation times, which treat every collision as resisting the flow. Tunnelling between modes gives 40% of it, or 0.17 W/(m K), which is left out of the shares of the heat above. Our own correction for the longest sound waves, which phono3py's mesh samples poorly, gives 7% of the conductivity. In grains of 100 nm, whose walls scatter every phonon, it is 0.39 W/(m K), or 93% as much. That includes 0.17 W/(m K) of tunnelling, which was calculated again with the walls' scattering added to the modes' widths. Of the heat in those grains, tunnelling aside, half is carried below 53 cm⁻¹ and nine tenths below 99, and the lowest three branches carry 34%. With tunnelling, the conductivity within such a grain is 0.32 W/(m K) along a, 0.55 along b and 0.30 along c. Tunnelling isn't calculated again for the mean values without four-phonon scattering and with one isotope of each element, but is held at 0.17 W/(m K).", "By the fitted force constants, the lowest optical mode at Γ is 19 cm⁻¹, moving the atoms mostly along b, with 83% of its kinetic energy on Hg (42% on Hg2 and 41% on Hg1) and 17% on Se; and the lowest mode of the waves that double the cell, at the zone-boundary point q = (1, 0, 0), is 17 cm⁻¹, moving the atoms mostly along b, with 81% of its kinetic energy on Hg (64% on Hg2 and 18% on Hg1) and 18% on Se (14% on Se2). Under 40 cm⁻¹ the fit can be off by tens of cm⁻¹, and can hide a weak instability. A mode can be low because its atoms are heavy, so these shares needn't show which atom is held most loosely.", "At 600 K its phonons are strongly damped. Heat then also shifts their frequencies, which is left out, and can change the value by a third or more.", "A separate calculation of its harmonic spectrum, by frozen waves, found no imaginary mode at its own wavevectors."]}, "run_times": {"this_property": ["Drawing of randomly displaced supercells: 1 s on 4 vCPUs (AMD EPYC).", "r²SCAN+rVV10 single point, 158 runs: from 8 s (32 atoms, 2×2×2 k-mesh) to 41 s (40 atoms, 2×2×2 k-mesh) on 16 vCPUs, summing to 35 min.", "r²SCAN+rVV10 single point, 24 runs (24 atoms): from 15 s to 24 s (both of those: 2×2×2 k-mesh) on 4 vCPUs (AMD EPYC), summing to 7.6 min.", "r²SCAN DFPT permittivity and Born charges with their ground state (8 atoms, 120 k-points, 945-point k-mesh for the density and further k-points of its own for the field's response): 2.2 min on 16 vCPUs (AMD EPYC).", "phono3py and FourPhonon, phonon Boltzmann transport with three-phonon scattering and randomly sampled four-phonon processes, after a fit of force constants to given forces (8 atoms, 1,350 three-phonon q-points): 5.4 min on 16 vCPUs (AMD EPYC).", "Together these used 12 vCPU-hours."]}}